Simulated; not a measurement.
{"formula": "KP2TeO8", "space_group": "P-3", "property": "magnetic ground state among collinear orders", "method": {"name": "r²SCAN", "program": "dft", "known_error": "On insulators without a U in our tests, it told rightly whether a magnet has a net moment or is an antiferromagnet in 124 of 135, missed measured ordered moments by 0.4 μB on average, and gave an order to 9 of 22 that really have none. Its competing phases and elements may have used any of our builds. Put on one zero, their energies agreed within 0.13 meV per atom in nine of ten, but about one magnetic run in fifty ended in another state."}, "notes": ["The moments are spins alone, and a site's is that within a sphere whose radius is about 0.4 of its atom's shortest bond.", "A label such as O1 counts that element's sites, in the structure's order.", "The values with spin–orbit coupling rest on a further run, with no atom moved and the spins started along c. All the others leave it out."], "caution": "Some of these results are doubtful; see the notes after them.", "structure": {"cell": {"a": 4.841, "c": 8.593}, "sites": [["K", "1a", 0, 0, 0], ["P", "2d", "1/3", "2/3", 0.2871], ["Te", "1b", 0, 0, 0.5], ["O", "2d", "1/3", "2/3", 0.1148], ["O", "6g", 0.0442, 0.3552, 0.3545]], "relaxed_in": "r²SCAN", "starting_structure": "a calculated one from the Alexandria database"}, "values": {"magnetic_order": "ferromagnetic", "kind_of_order_is_decided_in_this_method": false, "net_moment_μB_per_formula_unit": 1.0, "magnetisation_T": 0.067, "site_moments_μB": {"Te": 0.14, "O1": 0.04, "O2": 0.09}, "with_spin_orbit": {"net_spin_moment_μB_per_formula_unit": 1.0}, "without_it_on_the_same_k_points": {"net_spin_moment_μB_per_formula_unit": 1.0}, "list_of_orders": [{"order": "parallel spins", "energy_meV_per_magnetic_atom": 0}, {"order": "no moments", "energy_meV_per_magnetic_atom": 18.1}]}, "ground_state": {"method": "r²SCAN", "program": "dft", "energy_above_hull_meV_per_atom": 59}, "notes_on_the_results": {"notes": ["By their coarse meshes of k-points, the list's energies can be several meV off.", "The magnetic order is undecided, since a rougher run with opposed spins, which are slight within the atomic spheres, ended near or below parallel spins and wasn't followed up. The values are for the lowest of the other states.", "No state is clearly lower than this one, of those found from five collinear starts. The list's distances and energies, per magnetic atom, are from rougher runs with fewer k-points, on the structure relaxed from parallel spins. With the two compared states relaxed and with the full k-points, the best other state lies 17.9 meV per magnetic atom higher. In the list, the state at +18.1 is a metal. One rougher run, whose opposed spins are slight within the atomic spheres, ended 0.1 meV per magnetic atom below parallel spins, and isn't counted among the other states. So parallel spins may lead by less or not at all. The atoms that count as magnetic here are all of the Te and 3/4 of the O.", "In r²SCAN, a gap as narrow as this crystal's is often half the real one, or less.", "By the formula's charges, its Te has a partly filled s shell, so in the real crystal those ions may split into two valences, and have no moments. In our tests the lowest forms of BaBiO₃, SrBiO₃ and BiO₂ had two Bi sites and no moments."]}}